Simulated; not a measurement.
{"formula": "Zr4AsP3", "space_group": "R-3m", "property": "optical response and colour of a metal", "method": {"name": "r²SCAN", "program": "dft", "known_error": "In our tests on 21 metals, its reflectance near 633 nm missed the measured one by 4 percentage points in the median, but by 19 to 28 in copper, TiN and AuAl₂, and in an earlier test by 38 in VN."}, "notes": ["The spectrum is that of independent particles, without local fields or spin–orbit coupling. The free electrons' damping isn't calculated, but taken as 0.1 eV. The transitions between bands are smeared by 0.1 eV, and their lifetimes, which would smooth peaks and dips, are left out.", "A reflectance is a flat surface's at normal incidence, and the colour is that of its mirror reflection in daylight. They and ε are means over polarisations. The film is free-standing and has that mean ε, and the sunlight is AM1.5G. The sphere is far smaller than the wavelength, and a value for a range is a mean over photon energy.", "The lowest plasmon is taken as the first energy at which ε₁ rises through zero with an ε₂ under 2, or under 5 if that zero is sharp. The strongest peak of energy loss can lie far higher. Over 8 eV ε₁ often grazes zero, so the plasmon can be many eV wide, and another zero could have counted. Its energy hasn't been tested against measurement."], "values": {"unscreened_plasma_energy_of_free_electrons_eV": 4.69, "least_unscreened_plasma_energy_over_polarisations_eV": 3.22, "polarisation_of_plasmon_and_onset": "across c", "lowest_plasmon_eV": 18.69, "interband_onset_eV": null, "reflectance_percent": {"450 nm": 40, "550 nm": 40, "633 nm": 44, "650 nm": 46}, "permittivity_at_633_nm": {"ε1": -0.94, "ε2": 10}, "interband_ε2": {"0.5 eV": 55, "0.75 eV": 28, "1 eV": 41, "1.25 eV": 22, "1.5 eV": 14, "2 eV": 10, "3 eV": 12, "5 eV": 9.7}, "plasmonic_quality_−ε1/ε2_at_633_nm": 0.09, "colour_CIELAB": {"L*": 70, "a*": 3, "b*": 0, "C*": 3}, "sunlight_absorbed_by_an_opaque_piece_percent": 42, "daylight_through_a_10_nm_film_percent": 39, "width_of_hyperbolic_range_eV": 0.0, "absorption_of_a_small_sphere_in_water_um2_per_um3": {"400 to 700 nm": 19, "700 to 1350 nm": 7.2}, "mean_interband_ε2_from_800_to_2500_nm": 30}, "structure": {"cell": {"a": 3.763, "c": 37.122}, "sites": [["Zr", "6c", 0, 0, 0.1243], ["Zr", "6c", 0, 0, 0.3793], ["As", "3a", 0, 0, 0], ["P", "3b", 0, 0, 0.5], ["P", "6c", 0, 0, 0.2486]], "relaxed_in": "r²SCAN", "starting_structure": "a calculated one from the Alexandria database"}, "ground_state": {"method": "r²SCAN", "program": "dft", "energy_above_hull_meV_per_atom": 65, "magnetic_order": "none"}, "notes_on_the_results": {"notes": ["The free electrons' plasma energy is 4.69 eV (5.3 across c and 3.2 along c). The plasmon is given for light polarised across c, where the crystal conducts best. That polarisation's ε₁ first rises through zero at 1.98 eV, but with an ε₂ of 9.2 that is too damped to count as a plasmon. The lowest zero that is sharp, or has little loss, is the plasmon at 18.69 eV.", "Up to 8 eV, the mean ε₂ of the transitions between bands has a local peak of 12 at 3.0 eV. For light polarised across c, the ε₂ of the transitions between bands is already over 1 at 0.3 eV, the lowest energy that is looked at, so no onset is given. A clear window, in which it stays under 1 just above the plasmon, is looked for only where the plasmon lies under 5 eV.", "At 633 nm, depending on the polarisation, it reflects 41% across c and 50% along c, a contrast of 9 points.", "The absorption of a small sphere of it in water has no strong, clear peak between 0.5 and 5 eV, but rises to 46 μm² per μm³ by 5 eV. The sphere's plasmon needs ε₁ near −3.5 and a small ε₂.", "From 0.69 eV to 1.05 eV, ε₁ is negative for one polarisation and positive for another, and that is the widest of several such stretches. But to count as hyperbolic it has to be larger in size than ε₂ in both, and no such range is 0.05 eV wide. Within that stretch it comes nearest at 0.88 eV, where ε is −33 + 28i across c and 28 + 44i along c."]}, "run_times": {"this_property": ["r²SCAN single point with independent-particle optics (8 atoms, 432 k-points, 107 bands, k·p interpolation between the k-points): 73 s on 4 vCPUs (AMD EPYC)."]}}